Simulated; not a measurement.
{"formula": "V5WMn6", "space_group": "Cmmm", "property": "electric field gradients and quadrupole couplings", "method": {"name": "r²SCAN", "program": "dft", "known_error": "In our tests on 74 crystals, none a known magnet or with a U, 83 quadrupole couplings lay typically 10% from the measured ones, but small ones can be far off, and in four salts with nearly degenerate d orbitals Fe's Mössbauer splittings were mostly 1.6 to 3 times too large."}, "notes": ["The gradients are for atoms at rest. Vzz is the tensor's principal value of largest size. A coupling is the size of eQVzz/h, for the isotope's tabulated quadrupole moment Q (Stone, IAEA, INDC(NDS)-0833, 2021). A site's number counts its element's sites in the structure's order.", "Spin–orbit coupling is left out, which can move the gradients at and beside W. In our tests it moved some heavy elements' by next to nothing, and Bi's in Bi₂Se₃ by over half.", "We haven't compared a gradient at W with measurement, so the known error doesn't cover it.", "The gradients are those of the magnetic state, whose order, uneven filling of the orbitals or slight distortion can give a site a gradient or an asymmetry that the structure's symmetry forbids. Where it makes a site's atoms differ, the largest is given. An NQR line leaves out the hyperfine field of that order, which would split it.", "The remaining notes are on the crystal's structure and ground state.", "The magnetic orders were compared without spin–orbit coupling, which is strong on W, and can change which is lowest.", "r²SCAN can give a metal moments that are too large, or that the real one lacks, and can choose the wrong order.", "r²SCAN's large moments on V made several metals' volumes over 5% too large in our tests."], "caution": "Some of these results are doubtful; see the notes after them.", "values": {"sites": {"V1": {"Vzz_1e21_V_per_m2": -0.58, "asymmetry": 0.34, "Vzz_axis": "along c", "isotope": "51V", "quadrupole_coupling_size_MHz": 0.728, "highest_NQR_line_MHz": 0.154}, "V2": {"Vzz_1e21_V_per_m2": 0.15, "asymmetry": 0.48, "Vzz_axis": "along c", "isotope": "51V", "quadrupole_coupling_size_MHz": 0.187, "highest_NQR_line_MHz": 0.039}, "V3": {"Vzz_1e21_V_per_m2": 0.19, "asymmetry": 0.26, "Vzz_axis": "along c", "isotope": "51V", "quadrupole_coupling_size_MHz": 0.239, "highest_NQR_line_MHz": 0.051}, "W": {"Vzz_1e21_V_per_m2": -1.16, "asymmetry": 0.54}, "Mn1": {"Vzz_1e21_V_per_m2": -0.83, "asymmetry": 0.75, "isotope": "55Mn", "quadrupole_coupling_size_MHz": 6.61, "highest_NQR_line_MHz": 1.82}, "Mn2": {"Vzz_1e21_V_per_m2": -0.62, "asymmetry": 0.03, "isotope": "55Mn", "quadrupole_coupling_size_MHz": 4.96, "highest_NQR_line_MHz": 1.49}}}, "structure": {"cell": {"a": 4.237, "b": 12.713, "c": 5.987}, "sites": [["V", "2a", 0, 0, 0], ["V", "4i", 0, 0.3335, 0], ["V", "4j", 0, 0.3325, 0.5], ["W", "2d", 0, 0, 0.5], ["Mn", "4l", 0, 0.5, 0.2503], ["Mn", "8n", 0, 0.1668, 0.2489]], "relaxed_in": "r²SCAN", "starting_structure": "a calculated one from the Alexandria database"}, "ground_state": {"method": "r²SCAN", "program": "dft", "energy_above_hull_meV_per_atom": 56, "magnetic_order": "ferrimagnetic"}, "notes_on_the_results": {"notes": ["At V2, a coarser mesh of k-points changes the gradient by 8%.", "By Löwdin's projections, V1's d orbitals hold 3.91 electrons, and dxy + dx²−y² − (dxz + dyz)/2 − dz² is 0.00, with z along the axis of Vzz; V2's d orbitals hold 3.93 electrons, and dxy + dx²−y² − (dxz + dyz)/2 − dz² is 0.00, with z along the axis of Vzz; V3's d orbitals hold 3.92 electrons, and dxy + dx²−y² − (dxz + dyz)/2 − dz² is −0.01, with z along the axis of Vzz. These counts move charge from anions to cations, so they compare only between sites with like neighbours, and to about 0.03 electron. A positive imbalance makes Vzz more positive, but uneven p orbitals, which aren't counted, often outweigh it.", "At W, Mn1 and Mn2, a coarser mesh of k-points may change the gradient by up to a quarter, or by 0.04 × 10²¹ V/m² where it is small."]}, "run_times": {"this_property": ["r²SCAN single point with electric field gradients, 2 runs (12 atoms, spin-polarised): 47 s (540 k-points) and 76 s (1,152 k-points) on 16 vCPUs (AMD EPYC).", "r²SCAN single point (12 atoms, 540 k-points, spin-polarised): 58 s on 16 vCPUs (AMD EPYC).", "Together these used 48 vCPU-minutes."]}}